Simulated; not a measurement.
{"formula": "Sn3MoF9", "space_group": "Cc", "property": "Bader charges", "method": {"name": "r²SCAN+U (U = 2.7 eV on Mo), with Bader's analysis of the density", "program": "our DFT code", "known_error": "In our tests on over 100 crystals, our DFT code's and VASP's mean charges of an element differed by 0.01 e in the median, and by about 0.3 e at most, in perchlorates, where our DFT code's match a calculation with all the electrons."}, "notes": ["A Bader charge is not an oxidation state: in a salt it's usually smaller, and in an alloy it also counts how the atoms share the space.", "Our own script averages the atoms' charges, and gives any maximum of the density on a bond between two like atoms of a non-metal or metalloid to those atoms.", "The values leave out spin–orbit coupling.", "The remaining notes are on the crystal's structure and ground state.", "The gap in r²SCAN+U may be too narrow, but a U on Mo or W can also open a gap in a crystal that is really a metal.", "r²SCAN+U can choose the wrong magnetic order, or give one to a crystal that really has none."], "caution": "The crystal's structure or ground state is in some doubt; see the notes after the results.", "values": {"mean_charges_e": {"Sn": 1.6, "Mo": 2.19, "F": -0.78}, "mean_basin_volumes_Å3": {"Sn": 25.7, "Mo": 13.0, "F": 15.3}}, "structure": {"cell": {"a": 11.619, "b": 7.524, "c": 12.498, "beta": 108.96}, "sites": [["Sn", "4a", 0, 0.2072, 0], ["Sn", "4a", 0.132, 0.1318, 0.3252], ["Sn", "4a", 0.4921, 0.1912, 1.0405], ["Mo", "4a", 0.3102, 0.5482, 0.678], ["F", "4a", 0.0386, 0.2693, 0.1743], ["F", "4a", 0.2006, 0.2767, 0.0618], ["F", "4a", 0.0737, 0.0518, 0.5492], ["F", "4a", 0.1605, 0.379, 0.6569], ["F", "4a", 0.2696, 0.3208, 0.3062], ["F", "4a", 0.3558, 0.4286, 0.548], ["F", "4a", 0.4617, 0.2962, 0.1964], ["F", "4a", 0.6008, 0.1644, 0.9224], ["F", "4a", 0.4302, 0.3994, 0.8066]], "relaxed_in": "r²SCAN+U (U = 2.7 eV on Mo)", "starting_structure": "a calculated one from the Alexandria database"}, "ground_state": {"method": "r²SCAN+U", "program": "our DFT code", "energy_above_hull_meV_per_atom": 38, "magnetic_order": "ferromagnetic", "kind_of_order_is_decided_in_this_method": false}, "notes_on_the_results": {"notes": ["The basins leave out 12% of the cell, where the density is under 0.001 electrons per bohr³.", "The remaining notes are on the crystal's structure and ground state.", "The crystal's relaxation moved far from the starting structure.", "The magnetic order is undecided, since the lowest states are too close to rank with confidence."]}, "run_times": {"this_property": ["Our DFT code, r²SCAN+U single point with Bader charges (26 atoms, 96 k-points, spin-polarised): 85 s on 16 vCPUs (AMD EPYC)."]}}